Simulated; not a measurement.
{"material": "amorphous SiO₂/largely crystalline HfO₂ with an oxide layer of 75% Ce and 25% Tc", "family": "dipole layers between amorphous silica and largely crystalline hafnia", "design": {"dopant": "Ce", "codopant": "Tc", "share": 25}, "added_cations_1e14_per_cm2": {"Ce": 5.44, "Tc": 1.81}, "method": "Learned potentials made this structure. NEP89 quenched the two films, and PET-MAD relaxed them, and then, with every mass set to 25 u, melted the middle of the stack at 5000 K, held it at 3200 K for 4.5 ps, cooled it to 1400 K in 9 ps and then to 100 K, and relaxed it. r²SCAN at 500 eV (PAW, Γ point, dipole correction) then relaxed it for up to 12 steps, towards 0.12 eV/Å. Atoms tagged 0 stayed where the potentials put them, and those tagged 2 moved as one body. The undoped stacks' and crystalline oxides' values were calculated beforehand in the DFT code, with the same PAW files. A threshold shift is the vacuum step of a blank, which is the same stack with a layer of HfO₂, less this stack's. In trials with Tc alone, no chain of bonds joined the silica to the hafnia in 8 of 11 cells. The shift of such a cell is that of two separate faces with the oxide between them, and not of a bonded gate stack.", "check_against_measurements": "This method missed its check: for six elements, differences between mean shifts were 0.32 V off, where 0.25 was allowed and predicting no change gives 0.44. That supports a large change's direction, and not its size. The other quantities are unchecked. No measured shift was compared for Ce. No measured shift was compared for Tc.", "limits": "There is no silicon channel, gate metal or fixed charge, and the layer was put at the interface by hand. The potentials have no explicit long-range electrostatics. PET-MAD's energies favour large dipoles more than r²SCAN's do, so it probably exaggerates differences between layers. The slab's free faces can set its gap. The melt's height is fixed by an assumed volume for each oxide, which the added thickness mostly repeats.", "note": "This is one small glass. Its step scatters from glass to glass by 0.6 to 1.2 V, depending on the layer, so only the mean of many is a prediction. A state's shares are as the DFT code divides it among the atoms, and another division would give other shares.", "zero_of_the_shifts": "The blank only adds HfO₂ to HfO₂, which should shift nothing, yet its vacuum step lies 0.26 ± 0.05 V from that of the stack with no layer, for an unknown cause. So the zero of these shifts is unsure by about that much, and those from the blank were mostly more negative than the measured ones.", "threshold_shift_of_all_cells_V": {"mean": -0.52, "standard_error": 0.061, "cells": 114, "mean_from_the_stack_with_no_layer": -0.253}, "r2SCAN": {"vacuum_step_hafnia_less_silica_eV": -1.74, "slab_gap_eV": 1.086, "highest_filled_state_shares": {"O": 0.94, "Si": 0.04, "Hf": 0.0, "Ce": 0.02, "Tc": 0.0}, "lowest_empty_state_shares": {"O": 0.04, "Si": 0.0, "Hf": 0.0, "Ce": 0.95, "Tc": 0.0}, "threshold_shift_V": 0.966, "largest_force_left_eV_per_angstrom": 0.042, "dopants": {"Ce": {"effective_coordination_number": 5.2, "oxygen_bond_angstrom": 2.225, "share_of_its_oxygens_on_Si": 0.14, "share_of_its_oxygens_on_Hf": 0.69}, "Tc": {"effective_coordination_number": 3.85, "oxygen_bond_angstrom": 1.726, "share_of_its_oxygens_on_Si": 0.0, "share_of_its_oxygens_on_Hf": 0.12}}, "Si_O_Si_bridges": 43, "oxygens_on_one_Si": 10, "O_O_bonds": 0}, "structure_from_the_learned_potentials": {"cell_angstrom": [10.5, 10.5, 30.0], "elements": "O O O O O O Si O O O O Si O Si O O O O O O Si Si O O O Si O O Si Si O O Si O O O Si Si O O O Si O Si O Si O O O O O Si Si Si O O Si Si O Si O Si O Si O O O Si O O O Si O O O Hf O O O Hf Hf Hf O O O Hf Hf O O O O O O O O O O O Hf O O Hf O Hf O Hf O O Hf Hf O O Hf O O Hf Hf Hf O O O O O Hf Hf Hf O O O O O O Hf O O O Hf Hf O O Hf Hf O O Ce Ce O O O O Ce O O O O O Ce O O O O O Tc Ce O Tc O O O O Ce", "tags": "100011010110110101000100011010111101001101001011100110001101101100100010121122221211212212122221111112212112212121122112222121111212211211122212111111111111111111111111111", "positions_angstrom": [[8.807, 4.733, 14.774], [0.661, 9.747, 8.101], [6.392, 0.08, 5.836], [7.056, 6.276, 7.726], [9.323, 1.216, 11.716], [6.658, 4.412, 9.679], [3.548, 4.322, 8.348], [8.843, 10.133, 14.101], [1.014, 5.761, 5.478], [3.096, 9.312, 12.403], [1.848, 9.337, 14.684], [2.032, 4.522, 5.777], [3.963, 7.006, 11.524], [6.48, 9.225, 9.872], [0.21, 8.219, 5.983], [8.627, 2.027, 9.365], [8.786, 9.761, 6.826], [3.674, 5.341, 9.577], [6.623, 9.384, 8.25], [3.448, 2.837, 8.995], [7.683, 5.137, 8.657], [3.61, 8.526, 11.042], [4.848, 4.446, 7.378], [6.923, 8.059, 5.901], [3.56, 4.6, 5.125], [10.226, 6.389, 9.479], [5.126, 4.566, 11.714], [0.083, 6.417, 7.889], [1.696, 9.92, 9.327], [8.781, 2.547, 7.85], [7.256, 7.974, 10.496], [2.525, 4.793, 11.947], [1.625, 9.672, 13.114], [2.35, 8.583, 9.998], [0.452, 0.403, 5.723], [0.89, 2.847, 11.227], [10.4, 6.648, 6.279], [6.131, 1.59, 6.403], [0.743, 5.328, 10.188], [8.066, 2.107, 15.313], [1.228, 3.154, 5.328], [0.987, 4.446, 11.523], [7.602, 1.926, 6.963], [0.953, 1.858, 6.289], [10.128, 7.815, 10.202], [5.069, 4.354, 5.772], [8.762, 5.738, 9.68], [4.93, 9.212, 10.382], [6.872, 2.432, 11.328], [2.431, 1.623, 6.898], [10.278, 2.245, 7.343], [0.47, 1.334, 11.565], [8.012, 1.444, 10.74], [3.51, 1.493, 8.091], [5.62, 2.829, 5.451], [5.017, 1.381, 7.557], [8.925, 5.213, 13.233], [6.612, 4.052, 11.277], [8.871, 6.285, 5.793], [3.828, 5.412, 11.196], [0.89, 0.353, 10.36], [7.275, 6.494, 6.134], [7.731, 4.623, 12.281], [0.087, 8.59, 18.918], [2.263, 4.556, 7.389], [8.531, 4.134, 7.718], [7.333, 10.488, 10.545], [10.399, 9.663, 6.655], [6.222, 5.468, 5.379], [3.064, 0.186, 8.9], [0.374, 8.838, 12.575], [7.186, 9.444, 6.715], [7.372, 1.71, 21.169], [4.055, 10.412, 24.863], [2.653, 5.545, 19.41], [9.231, 5.985, 20.192], [9.291, 2.765, 22.861], [7.551, 7.972, 24.817], [7.557, 10.414, 24.865], [5.802, 4.013, 24.445], [5.789, 0.63, 20.544], [7.554, 1.354, 23.34], [2.888, 0.272, 17.999], [7.512, 6.589, 21.201], [4.052, 2.719, 24.812], [2.181, 0.563, 19.937], [4.057, 6.599, 23.339], [9.304, 0.235, 23.051], [8.198, 4.191, 20.525], [4.051, 5.162, 24.871], [0.592, 1.32, 18.658], [2.297, 2.759, 22.86], [0.557, 5.159, 24.875], [9.299, 8.013, 22.86], [5.806, 0.236, 23.048], [0.187, 3.671, 17.084], [9.253, 7.886, 19.435], [8.431, 2.371, 18.035], [6.262, 3.819, 20.93], [3.409, 8.106, 16.726], [2.662, 2.699, 19.263], [5.806, 9.264, 24.437], [5.8, 2.762, 22.857], [8.753, 4.036, 16.62], [7.552, 5.164, 24.875], [4.464, 9.352, 17.876], [6.79, 4.071, 16.976], [0.547, 2.717, 24.816], [9.301, 4.014, 24.45], [5.854, 7.544, 20.575], [5.806, 5.483, 23.055], [8.647, 5.62, 18.01], [7.554, 6.602, 23.345], [6.488, 9.359, 20.738], [5.67, 2.692, 19.421], [2.308, 9.261, 24.438], [0.558, 6.596, 23.343], [4.18, 4.106, 18.72], [5.792, 0.267, 18.605], [2.313, 8.008, 22.853], [7.546, 2.72, 24.818], [4.061, 7.97, 24.811], [9.305, 5.487, 23.063], [2.327, 7.544, 20.503], [4.054, 1.35, 23.338], [6.531, 6.095, 17.546], [0.599, 6.489, 21.208], [3.903, 1.022, 21.16], [0.153, 9.252, 17.448], [0.562, 7.967, 24.809], [3.526, 9.058, 19.827], [2.305, 5.481, 23.053], [9.305, 9.265, 24.443], [10.39, 4.748, 12.663], [0.863, 6.446, 16.228], [0.555, 10.408, 24.868], [1.505, 8.268, 16.312], [1.095, 5.357, 17.873], [4.353, 2.659, 17.078], [2.302, 0.233, 23.049], [0.553, 1.349, 23.342], [2.303, 4.012, 24.445], [5.267, 10.108, 16.145], [5.806, 8.011, 22.853], [2.032, 4.0, 20.997], [1.854, 2.079, 17.08], [0.932, 9.362, 20.117], [4.061, 6.839, 21.264], [5.756, 7.79, 18.55], [4.121, 4.046, 20.988], [9.446, 2.346, 19.881], [5.802, 5.338, 19.5], [0.796, 1.688, 21.155], [2.699, 3.384, 14.944], [5.295, 3.91, 14.816], [4.662, 5.363, 17.081], [8.874, 8.47, 11.862], [1.216, 7.367, 18.676], [1.248, 0.769, 12.884], [8.823, 6.815, 13.095], [2.614, 4.314, 17.187], [3.617, 5.987, 14.667], [8.974, 0.608, 15.472], [6.256, 1.793, 17.113], [0.133, 4.476, 19.63], [3.885, 4.517, 15.488], [0.127, 1.01, 15.727], [6.438, 7.115, 15.882], [8.178, 10.343, 16.756], [6.467, 8.786, 13.347], [5.228, 8.373, 14.678]]}, "structure_after_r2SCAN": {"cell_angstrom": [10.5, 10.5, 30.0], "elements": "O O O O O O Si O O O O Si O Si O O O O O O Si Si O O O Si O O Si Si O O Si O O O Si Si O O O Si O Si O Si O O O O O Si Si Si O O Si Si O Si O Si O Si O O O Si O O O Si O O O Hf O O O Hf Hf Hf O O O Hf Hf O O O O O O O O O O O Hf O O Hf O Hf O Hf O O Hf Hf O O Hf O O Hf Hf Hf O O O O O Hf Hf Hf O O O O O O Hf O O O Hf Hf O O Hf Hf O O Ce Ce O O O O Ce O O O O O Ce O O O O O Tc Ce O Tc O O O O Ce", "tags": "100011010110110101000100011010111101001101001011100110001101101100100010121122221211212212122221111112212112212121122112222121111212211211122212111111111111111111111111111", "positions_angstrom": [[8.833, 4.82, 14.685], [0.661, 9.747, 8.101], [6.392, 0.08, 5.836], [7.056, 6.276, 7.726], [9.329, 1.229, 11.702], [6.65, 4.412, 9.667], [3.548, 4.322, 8.348], [8.982, 10.138, 14.011], [1.014, 5.761, 5.478], [3.177, 9.378, 12.342], [1.959, 9.521, 14.607], [2.032, 4.522, 5.777], [3.965, 7.024, 11.516], [6.502, 9.228, 9.86], [0.21, 8.219, 5.983], [8.629, 2.043, 9.369], [8.786, 9.761, 6.826], [3.682, 5.359, 9.564], [6.623, 9.384, 8.25], [3.448, 2.837, 8.995], [7.683, 5.137, 8.657], [3.626, 8.535, 10.995], [4.848, 4.446, 7.378], [6.923, 8.059, 5.901], [3.56, 4.6, 5.125], [10.22, 6.409, 9.464], [5.13, 4.594, 11.709], [0.083, 6.417, 7.889], [1.696, 9.917, 9.311], [8.781, 2.547, 7.85], [7.291, 7.987, 10.468], [2.528, 4.793, 11.917], [1.696, 9.756, 13.028], [2.353, 8.579, 9.979], [0.452, 0.403, 5.723], [0.864, 2.884, 11.13], [10.4, 6.648, 6.279], [6.131, 1.59, 6.403], [0.768, 5.378, 10.16], [8.151, 2.148, 15.104], [1.228, 3.154, 5.328], [0.994, 4.471, 11.47], [7.602, 1.926, 6.963], [0.953, 1.858, 6.289], [10.136, 7.855, 10.139], [5.069, 4.354, 5.772], [8.768, 5.736, 9.68], [4.948, 9.205, 10.344], [6.88, 2.453, 11.348], [2.431, 1.623, 6.898], [10.278, 2.245, 7.343], [0.471, 1.374, 11.498], [8.009, 1.466, 10.738], [3.51, 1.493, 8.091], [5.62, 2.829, 5.451], [5.017, 1.381, 7.557], [8.946, 5.291, 13.142], [6.61, 4.073, 11.263], [8.871, 6.285, 5.793], [3.829, 5.426, 11.179], [0.864, 0.355, 10.321], [7.275, 6.494, 6.134], [7.732, 4.683, 12.237], [0.194, 8.703, 18.706], [2.263, 4.556, 7.389], [8.531, 4.134, 7.718], [7.334, 10.509, 10.529], [10.399, 9.663, 6.655], [6.222, 5.468, 5.379], [3.064, 0.186, 8.9], [0.494, 8.859, 12.515], [7.186, 9.444, 6.715], [7.557, 1.791, 20.902], [4.215, 10.529, 24.591], [2.794, 5.659, 19.137], [9.384, 6.075, 19.956], [9.452, 2.882, 22.59], [7.712, 8.089, 24.546], [7.717, 10.532, 24.594], [5.963, 4.13, 24.174], [5.943, 0.746, 20.299], [7.714, 1.472, 23.069], [3.017, 0.396, 17.732], [7.662, 6.676, 20.944], [4.213, 2.836, 24.541], [2.335, 0.655, 19.681], [4.218, 6.716, 23.068], [9.464, 0.352, 22.78], [8.347, 4.282, 20.274], [4.212, 5.28, 24.599], [0.724, 1.42, 18.446], [2.458, 2.876, 22.589], [0.718, 5.276, 24.604], [9.46, 8.13, 22.588], [5.966, 0.353, 22.777], [0.325, 3.764, 16.862], [9.377, 7.974, 19.22], [8.556, 2.425, 17.839], [6.409, 3.96, 20.673], [3.531, 8.188, 16.52], [2.786, 2.826, 19.024], [5.967, 9.381, 24.166], [5.96, 2.88, 22.586], [8.87, 4.115, 16.494], [7.713, 5.281, 24.603], [4.597, 9.458, 17.619], [6.902, 4.134, 16.828], [0.708, 2.834, 24.544], [9.462, 4.131, 24.178], [6.02, 7.645, 20.32], [5.966, 5.6, 22.784], [8.78, 5.731, 17.793], [7.714, 6.72, 23.074], [6.634, 9.467, 20.445], [5.814, 2.81, 19.195], [2.468, 9.378, 24.166], [0.718, 6.714, 23.071], [4.327, 4.231, 18.47], [5.888, 0.397, 18.362], [2.474, 8.125, 22.582], [7.707, 2.838, 24.546], [4.222, 8.087, 24.539], [9.466, 5.604, 22.791], [2.469, 7.668, 20.253], [4.214, 1.467, 23.066], [6.643, 6.236, 17.263], [0.77, 6.577, 20.944], [4.053, 1.131, 20.895], [0.236, 9.37, 17.245], [0.723, 8.084, 24.538], [3.606, 9.218, 19.563], [2.466, 5.598, 22.781], [9.465, 9.383, 24.171], [10.398, 4.767, 12.611], [0.988, 6.547, 15.988], [0.716, 10.525, 24.597], [1.615, 8.367, 16.153], [1.24, 5.46, 17.609], [4.467, 2.77, 16.862], [2.462, 0.35, 22.778], [0.713, 1.466, 23.071], [2.464, 4.13, 24.174], [5.37, 10.239, 15.906], [5.967, 8.129, 22.582], [2.175, 4.112, 20.734], [1.981, 2.174, 16.819], [1.043, 9.477, 19.898], [4.212, 6.981, 20.988], [5.869, 7.9, 18.294], [4.273, 4.188, 20.74], [9.595, 2.418, 19.673], [5.954, 5.467, 19.254], [0.95, 1.801, 20.913], [2.876, 3.29, 14.743], [5.488, 3.878, 14.611], [4.814, 5.447, 16.814], [8.924, 8.563, 11.8], [1.335, 7.489, 18.43], [1.297, 0.844, 12.798], [8.863, 6.885, 13.026], [2.744, 4.414, 16.921], [3.738, 5.908, 14.412], [9.07, 0.666, 15.341], [6.365, 1.9, 16.871], [0.272, 4.555, 19.393], [4.052, 4.472, 15.256], [0.21, 1.122, 15.602], [6.553, 7.261, 15.632], [8.263, 10.429, 16.638], [6.608, 9.012, 13.125], [5.338, 8.524, 14.395]]}, "run_times": ["melt and quench of 2 cells with the learned potential PET-MAD, 64 runs (171 atoms): 2,659 to 7,281 s each on 4 vCPUs (AMD EPYC, Intel Xeon).", "r²SCAN relaxation, 127 runs (171 atoms): 703 to 15,956 s each on 16 vCPUs (AMD EPYC, Intel Xeon).", "HSE06 single point, 4 runs (171 atoms): 905 to 3,491 s each on 16 vCPUs (AMD EPYC, Intel Xeon).", "r²SCAN relaxation, with no result as it passed its time limit: 21,604 s on 16 vCPUs (AMD EPYC)."]}